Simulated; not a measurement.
{"property": "capture of carriers at a defect's level", "host": "rutile TiO₂", "formula": "TiO2", "space_group": "P4_2/mnm", "defect": "F on a site of O", "symbol": "F_O", "level": "(+1/0)", "series": ["Capture at the levels of F_O in rutile TiO₂", "Capture at the (+1/0) level of F_O in rutile TiO₂, alone and with a neighbouring defect", "Capture at the (+1/0) level of defects on a site of O in rutile TiO₂", "Capture at the (+1/0) level of F on an anion's site, in several hosts"], "method": "Every value is calculated by DFT, and not measured, in our plane-wave PAW DFT code. Each is under its method's name: the screened hybrid HSE06; DD-r²SCAN, which is r²SCAN with a share of 1/ε∞ = 0.143 of unscreened exact exchange; the middle-range hybrid HISS; or plain r²SCAN, whose gap is too narrow. The cell has 144 sites, on r²SCAN's lattice, with one mean-value k-point and smooth cutoffs centred on 510 eV (HSE06 and HISS) and 570 eV (DD-r²SCAN and r²SCAN). Each charge's start came from a search of many sites, shapes and spins in r²SCAN and HSE06, on an earlier build. HSE06 relaxed those starts. To find two states that a downhill path joins, one charge's structure is then given the other charge and relaxed. Each method relaxed both states at those spins, and followed each along the line through the minima, with closed shells kept unpolarised. Lower electronic states were searched for at both minima's structures, and not at the other points. The points take a looser SCF tolerance than the default, which moved a test's energy by under 0.2 meV. Where the carrier leaves its orbital on the defect, the difference of the two curves is extended as a straight line. Levels have Kumagai and Oba's correction (Phys. Rev. B 89, 195205), and count from that method's own band edges. The ions beyond the cell are added, as a second vibration that a point charge displaces, to the relaxation energies, Huang–Rhys factors, light, barriers and cross-sections. Cross-sections follow Alkauskas, Yan and Van de Walle (Phys. Rev. B 90, 075202), on each method's anharmonic curves. All take HSE06's electron–phonon coupling with the bands within 26 meV of the edge, uncorrected for the cell's charge, and a point charge's Sommerfeld factor at HSE06's harmonic mean mass. That analysis is by our own code. There is no spin–orbit coupling, dispersion term, vibrational entropy or narrowing of the gap by vibrations.", "lab_check": {"result": "This kind missed most of the marks that were set before it was compared with measurements. Only its levels passed. The figures are HSE06's, mostly for Si, Ge and GaN, and no gate oxide or silicon nitride was checked.", "levels": "Passed in HSE06 and DD-r²SCAN, and missed in the other two. 55 of 57 were found, and missed by 0.13 eV on average (10% of the gap), and by up to 0.67. DD-r²SCAN's missed by 0.13, HISS's by 0.18 and r²SCAN's by 0.28. Differences within a host missed by 0.14 eV, which is 90% of their mean size, though those over 0.2 eV had the right sign in 93% of pairs. The only three in oxides (Ga₂O₃ and ZnO) were all about 0.4 eV too shallow (34 to 71% of their depth). HSE06's gaps of GaN and AlN are 8% too narrow, and the other hybrids' 5 to 16% too wide. Oxides' gaps may be further off.", "relaxation_energies": "Missed. 20 were too large by 0.17 eV on average (53% of the measured mean), as an offset and not a factor, and the other hybrids' were larger still. In GaN about 0.07 eV of that comes from how the measured ones are defined. Changes within a host were good to 28%, and those over 0.1 eV had the right sign in 96% of pairs. Ten phonon energies were 37% too low, largely as they leave out the ions beyond the cell.", "light": "Missed. All 16 energies were too low, by 0.45 eV on average (17%; DD-r²SCAN's missed by 12% and HISS's by 11%) and by up to 1.3 in ZnO, though changes over 0.2 eV within a host all had the right sign. Ten widths in GaN were within 11% on average, but their order was unreliable.", "cross_sections": "Missed badly. 30 of 44 got a value. The 16 that release under three times their relaxation energy were off by a median factor of 10, and by up to 10⁵. The other 14 were off by a median factor of about 6,000, and by up to 10¹⁰ or more, nearly all too low, as were all 7 at attractive centres.", "barriers": "Missed. The cross-sections' own had a value for only 11, which missed by 0.02 eV on average, or as much as their size. Of the 16 classical barriers on the curves, 8 were under 0.1 eV, and the rest were 0.12 to 2.3 eV. So a high barrier or a small cross-section here doesn't show that the real capture is slow."}, "known_error": "A random sample, of 69 levels of 25 defects, was repeated in HSE06 in a cell about twice as large, at one k-point. In gaps over 2 eV the levels moved by 0.3% of the gap on average, the relaxation energies by 1.5% of their mean and the barriers by 5% of theirs. In narrower gaps those were 1.3%, 7% and 27%, the last mostly in a few cases. Cross-sections typically moved under twofold, but at worst by over 10⁵ (in Ge). By the later, fuller set of those repeats, about one in nine distances between the minima, and one in seven Huang–Rhys factors, moved by 10% or more. Searching 26 crossings in all coordinates changed their barriers by about 20% of their mean, and lowered 5 by over 0.1 eV. In a small cell, VASP's HSE06 repeated 172 sums of the two relaxation energies to 0.3% of their mean in the wider gaps, and to 0.5% in the narrower. In one more it ended in another electronic state, and was 55% higher. A barrier that rests on an extended curve is rough. Searching 61 defects again, with three times the random moves, found a lower state at 7 of their 183 stable charges (4%).", "definitions": "Q is the mass-weighted distance along the straight line from the higher charge's minimum (x = 0) to the lower's (x = 1). A charge's relaxation energy is its energy at the other's structure above its own minimum. Its phonon energy is from the cell's curvature along Q about that minimum, and its Huang–Rhys factor counts the phonons in its relaxation. A barrier on the curves is the least classical energy at which the two states meet, with the carrier at its band's edge. Tunnelling or a crossing off the line can make a real activation energy far lower, and a repulsive centre's field adds to it. Marcus's is (released − λ)²/4λ, for the mean relaxation energy λ, where the two are within twofold. A capture is inverted if it releases more than the final charge's relaxation energy. Light's energies are vertical ones, between the level and that band's edge. They're given where they lie in the gap and both charges keep the carrier on the defect, and don't show that it glows. A width is at half height, for a Gaussian. It takes one vibration along the line for all those in the cell, and so is narrower than they would give wherever soft and stiff ones both take part. A cross-section is for direct capture by many phonons alone, into one final structure, and is the coefficient over √(3kT/m), with the density-of-states mass. It leaves out capture through excited or hydrogen-like states, other vibrations, Auger capture and light, so a real one can be far larger. The carrier is taken to be in its band, though many oxides trap holes by themselves. A host's atom between the sites, with an empty site beside it, has sometimes just swung aside by about 1 Å, with its bonds whole. A small v is a vacancy.", "notes_with_values_in_HSE06_unless_they_name_another_method": ["This host has a very soft polar vibration, so its values depend more than most on the cell and the lattice.", "In this host HSE06 traps a hole with no defect, about 0.23 eV from its band's edge, and an electron about 0.21 eV from its own. So a defect binds one only by as much as its level is deeper than that."], "band_gap_eV": {"HSE06": 3.42, "DD-r²SCAN": 3.47, "HISS": 4.16, "r²SCAN": 2.22}, "level_above_valence_band_eV": {"HSE06": 3.13, "DD-r²SCAN": 3.16, "HISS": 3.35}, "distance_between_the_minima_u½Å": {"HSE06": 2.88, "DD-r²SCAN": 2.29, "HISS": 1.91}, "longest_move_of_an_atom_Å": {"HSE06": 0.14, "DD-r²SCAN": 0.13, "HISS": 0.13}, "part_of_each_relaxation_energy_from_ions_beyond_the_cell_eV": 0.26, "states": [{"charge": 1, "net_spin_μB": 0, "structure_in_HSE06": "One F lies on a 3-fold site of O, with 3 Ti at 2.12 to 2.14 Å and 5 O at 2.53 to 2.75 Å.", "relaxation_energy_eV": {"HSE06": 1.07, "DD-r²SCAN": 0.97, "HISS": 1.24}, "phonon_energy_meV": {"HSE06": 31, "DD-r²SCAN": 36, "HISS": 51}, "Huang_Rhys_factor": {"HSE06": 29.0, "DD-r²SCAN": 23.0, "HISS": 22.0}}, {"charge": 0, "net_spin_μB": 1, "structure_in_HSE06": "One F lies on a 3-fold site of O, with 3 Ti at 2.08 to 2.15 Å and 1 O at 2.58 Å.", "relaxation_is_a_rough_one_from_an_extended_curve_in": "HSE06, DD-r²SCAN and HISS", "relaxation_energy_eV": {"HSE06": 0.92, "DD-r²SCAN": 0.88, "HISS": 1.27}, "phonon_energy_meV": {"HSE06": 29, "DD-r²SCAN": 32, "HISS": 48}, "Huang_Rhys_factor": {"HSE06": 26.0, "DD-r²SCAN": 22.0, "HISS": 24.0}}], "electron_capture": {"reaction": "F_O(+1) + e⁻ → F_O(0)", "centre": "attractive", "energy_released_eV": {"HSE06": 0.29, "DD-r²SCAN": 0.31, "HISS": 0.81}, "barrier_rests_on_an_extended_curve_in": "HSE06, DD-r²SCAN and HISS", "barrier_on_the_curves_eV": {"HISS": 0.04}, "Marcus's_barrier_eV": {"HSE06": 0.12, "DD-r²SCAN": 0.1, "HISS": 0.04}, "absorbed_light_that_frees_the_carrier_eV": {"HSE06": 1.36, "DD-r²SCAN": 1.28, "HISS": 2.05}, "doubts_on_the_cross_section": "An attractive centre often captures much faster through its hydrogen-like states.", "direct_multiphonon_cross_section_at_300_K_cm²": {"HSE06": 6.1e-17, "DD-r²SCAN": 9.5e-17, "HISS": 4.3e-16}, "its_range_among_the_hybrids_in_decades": 0.8, "in_HSE06": {"coupling_eV_per_u½Å": 0.017, "coupling_taken_at": "F_O(0)", "Sommerfeld_factor_at_300_K": 1.1, "coefficient_at_300_K_cm³_per_s": 7.6e-10, "cross_section_cm²": {"150 K": 1.5e-17, "450 K": 1.2e-16}, "its_activation_energy_near_300_K_eV": 0.05}}, "hole_capture": {"reaction": "F_O(0) + h⁺ → F_O(+1)", "centre": "neutral", "energy_released_eV": {"HSE06": 3.13, "DD-r²SCAN": 3.16, "HISS": 3.35}, "Marcus's_barrier_eV": {"HSE06": 1.15, "DD-r²SCAN": 1.35, "HISS": 0.86}, "emitted_light_eV": {"HSE06": 2.06, "DD-r²SCAN": 2.19, "HISS": 2.1}, "its_width_at_0_K_eV": {"HSE06": 0.5, "DD-r²SCAN": 0.52, "HISS": 0.6}, "doubts_on_the_cross_section": "The coupling along the line is very weak, as it is where symmetry forbids it, so other vibrations, or a band just past the edge, may carry the capture.", "direct_multiphonon_cross_section_at_300_K_cm²": {"HSE06": "under 1e-24", "DD-r²SCAN": "under 1e-24", "HISS": "under 1e-24"}, "in_HSE06": {"coupling_eV_per_u½Å": 0.0002, "coupling_taken_at": "F_O(0)", "Sommerfeld_factor_at_300_K": 1.0}}, "agreement_between_methods": {"the_level_lies": {"in the gap's upper half": "HSE06, DD-r²SCAN and HISS"}, "the_lower_barrier_on_the_curves_is": {"the electron's": "HSE06, DD-r²SCAN and HISS"}, "the_electron's_capture_is": {"not inverted": "HSE06, DD-r²SCAN and HISS"}, "the_hole's_capture_is": {"inverted": "HSE06, DD-r²SCAN and HISS"}, "range_of_λ_among_the_hybrids_as_percent_of_its_mean": 31}, "atoms_in_HSE06": {"orbital_that_takes_the_carrier": "By Löwdin's projections at x = 0.5 and one k-point, which can make like atoms differ, it has 58% on Ti1 (mostly d) and 15% on Ti5 (mostly d), and 10% on the half of the atoms that is furthest from the defect.", "bonds_and_near_distances_that_change_most_Å_from_+1_to_0": ["Ti1–O3 1.797 → 1.980", "O1–Ti4 2.039 → 1.900", "O3–Ti5 2.009 → 1.879", "Ti5–O5 1.881 → 2.009", "O2–Ti5 2.004 → 1.876", "Ti5–O4 1.886 → 2.010"], "columns": "atom | place at x = 0, in Å from the defect's middle | move to x = 1, in Å | moments at x = 0 and 1, in μB | Bader charges likewise", "nearest_atoms": ["F1 | 0.00 0.00 0.00 | 0.00 -0.01 0.05 | 0.00 0.01 | -0.80 -0.80", "Ti1 | 1.00 1.01 -1.57 | -0.06 -0.08 0.03 | 0.00 0.76 | 2.45 2.17", "Ti2 | 0.99 1.03 1.57 | 0.03 -0.02 0.03 | 0.00 0.01 | 2.45 2.45", "Ti3 | -1.51 -1.52 0.00 | 0.00 -0.01 0.01 | 0.00 0.00 | 2.45 2.44", "O1 | 1.79 1.79 0.00 | 0.04 0.03 0.07 | 0.00 0.01 | -1.24 -1.24", "O2 | 0.03 0.03 -2.94 | -0.04 -0.05 -0.10 | 0.00 0.01 | -1.23 -1.23", "O3 | 1.82 1.81 -2.96 | 0.04 0.03 -0.08 | 0.00 0.02 | -1.19 -1.23", "Ti4 | 3.24 3.22 0.00 | -0.07 -0.07 0.01 | 0.00 0.01 | 2.46 2.46", "Ti5 | 0.94 0.88 -4.51 | -0.02 0.03 0.13 | 0.00 0.09 | 2.45 2.42", "O4 | 0.02 0.01 -5.91 | 0.00 -0.01 -0.02 | 0.00 0.00 | -1.22 -1.23", "O5 | 1.80 1.80 -5.91 | 0.01 0.01 -0.03 | 0.00 0.00 | -1.22 -1.22", "Ti6 | 0.93 0.87 -7.41 | 0.01 0.04 0.10 | 0.00 0.01 | 2.46 2.45"]}, "curves_in_HSE06": {"columns": "x | Q in u½Å | the cell's energy in eV above its own minimum, of F_O(+1) | of F_O(0). Brackets mark a point that the curve leaves out, as one charge's electrons are changing their state there or before it, and a dash one that wasn't obtained.", "points": ["-1.41 | -4.06 | 2.639 | (2.822)", "-1.09 | -3.13 | 1.435 | (1.634)", "-0.75 | -2.17 | 0.633 | (0.849)", "-0.40 | -1.15 | 0.164 | (0.400)", "0.00 | 0.00 | 0.000 | (0.251)", "0.25 | 0.72 | 0.056 | (0.273)", "0.50 | 1.44 | 0.215 | 0.173", "0.75 | 2.16 | 0.467 | 0.048", "1.00 | 2.88 | 0.809 | 0.000", "1.43 | 4.13 | 1.622 | 0.166", "1.82 | 5.23 | 2.591 | 0.621", "2.20 | 6.33 | 3.851 | 1.422", "2.58 | 7.44 | 5.453 | 2.624"]}, "host_crystal": {"primitive_cell_Å": ["0.0000 0.0000 2.9532", "4.5962 0.0000 0.0000", "0.0000 4.5962 0.0000"], "supercell_matrix": [[3, 0, 2], [-3, 2, 0], [-3, 0, 2]], "nearest_image_Å": 12.8, "means_over_directions_in_r²SCAN": {"optical_permittivity": 7.0, "static_permittivity": 562.0, "mean_longitudinal_optical_phonon_meV": 95}, "masses_of_one_band_and_valley_in_HSE06": {"electron": {"density_of_states": 0.89, "harmonic_mean": 0.84}, "hole": {"density_of_states": 2.6, "harmonic_mean": 2.6}}}, "notes_on_the_results": {"notes_with_values_in_HSE06_unless_they_name_another_method": ["In r²SCAN a carrier spread over the cell on relaxing, so there are no values."]}, "run_times": ["HSE06 relaxation and search for lower electronic states in our DFT code, 3 runs (144 atoms): 29 to 82 s each on one H100.", "HSE06 in our DFT code: both charges' relaxations, the points of both curves, and the searches for lower electronic states (144 atoms): 183 s on one H100.", "HSE06 relaxation of the perfect supercell, and band edges in the primitive cell, in our DFT code (144 atoms): 18 s on one H200.", "HSE06 electron–phonon couplings with the band edges in our DFT code (144 atoms): 96 s on one H100.", "DD-r²SCAN in our DFT code: both charges' relaxations, the points of both curves, and the searches for lower electronic states (144 atoms): 224 s on one H100.", "DD-r²SCAN relaxation of the perfect supercell, and band edges in the primitive cell, in our DFT code (144 atoms): 15 s on one H100.", "HISS in our DFT code: both charges' relaxations, the points of both curves, and the searches for lower electronic states (144 atoms): 226 s on one H100.", "HISS relaxation of the perfect supercell, and band edges in the primitive cell, in our DFT code (144 atoms): 29 s on one H100.", "r²SCAN in our DFT code: both charges' relaxations, the points of both curves, and the searches for lower electronic states (144 atoms): 756 s on 32 vCPUs (AMD EPYC 9755).", "r²SCAN relaxation of the perfect supercell, and band edges in the primitive cell, in our DFT code (144 atoms): 21 s on 32 vCPUs (AMD EPYC 9755)."]}